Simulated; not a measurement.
{"formula": "C10H14B2CdCl4N2O4", "space_group": "P-1", "property": "Seebeck coefficient against doping and temperature", "of": {"carriers": "electrons"}, "method": {"name": "Boltzmann equation at a constant relaxation time, on HSE06's bands with spin–orbit coupling, as our own script fitted them to its levels and r²SCAN's", "program": "The DFT code and BoltzTraP2 26.3.1", "known_error": "In our only tests with gaps over 1 eV in r²SCAN, on three oxides and TiCoSb, whose gaps reach 2.2 eV, it fell short of all 14 measured coefficients, typically by a third. Our checks add no k-points between the lines that a note describes, so a value can occasionally be off by several times what they show, above all where many bands cross near an edge, as in a supercell."}, "notes": ["Each mass is that of one parabolic band with as many electrons and the same conductivity or Seebeck coefficient.", "While one sign of carrier conducts, the coefficient depends on how the relaxation time changes with energy, and not on its length. The second set of values has scattering in proportion to the density of states, which in doped crystals missed measurements by more, nearly always falling short, and sometimes had the wrong sign.", "The highest power factor is sought among the dopings of 10¹⁷ to 10²¹ per cm³ that give the coefficient the carriers' own sign, and leave the Fermi level within 0.5 eV of the gap.", "Doping only moves the Fermi level in the static crystal's bands, which is crude at 10²¹ per cm³. Phonon drag and polarons are left out, and whether the crystal can be so doped or so heated isn't calculated.", "The remaining notes are on the crystal's structure and ground state.", "The gap in r²SCAN+rVV10 is typically 20 to 30% too narrow, by our tests."], "caution": "Some of these results are doubtful; see the notes after them.", "structure": {"cell": {"a": 3.756, "b": 7.839, "c": 14.106, "alpha": 84.73, "beta": 81.66, "gamma": 79.11}, "sites": [["N", "2i", 0.4742, 0.3855, 0.7794], ["H", "2i", 0.0525, 0.0433, 0.3113], ["H", "2i", 0.1099, 0.1098, 0.5451], ["H", "2i", 0.3062, 0.5107, 0.4519], ["H", "2i", 0.3257, 0.2248, 0.2034], ["H", "2i", 0.399, 0.2821, 0.8232], ["H", "2i", 0.4707, 0.5243, 0.897], ["H", "2i", 0.5124, 0.7512, 0.3394], ["Cd", "1a", 0, 0, 0], ["B", "2i", 0.1851, 0.1916, 0.409], ["C", "2i", 0.3037, 0.345, 0.3378], ["C", "2i", 0.3574, 0.4962, 0.3755], ["C", "2i", 0.3621, 0.3369, 0.2381], ["C", "2i", 0.4678, 0.6306, 0.3156], ["C", "2i", 0.4767, 0.4737, 0.1805], ["O", "2i", 0.0696, 0.0523, 0.3799], ["O", "2i", 0.198, 0.2047, 0.5034], ["Cl", "2i", 0.0953, 0.0449, 0.8088], ["Cl", "2i", 0.3858, 0.2373, 0.0027]], "relaxed_in": "r²SCAN+rVV10", "starting_structure": "a measured one from the Crystallography Open Database"}, "values": {"net_doping_per_cm3": [1e+18, 1e+19, 1e+20, 1e+21], "seebeck_coefficient_microvolt_per_K": {"300 K": [-629, -430, -234, -65], "600 K": [-703, -504, -307, -115], "900 K": [-737, -539, -340, -141]}, "seebeck_coefficient_with_scattering_by_density_of_states_microvolt_per_K": {"300 K": [-600, -402, -204, -6], "600 K": [-663, -465, -266, -65], "900 K": [-701, -503, -304, -101]}, "seebeck_coefficient_by_axis_microvolt_per_K": {"best conducting": {"300 K": [-628, -429, -232, -56], "600 K": [-694, -495, -297, -102], "900 K": [-727, -528, -330, -129]}, "second": {"300 K": [-634, -436, -240, -77], "600 K": [-716, -518, -321, -132], "900 K": [-751, -553, -354, -155]}, "third": {"300 K": [-562, -364, -170, null], "600 K": [-679, -481, -286, -121], "900 K": [-733, -534, -337, -147]}}, "conductivity_over_relaxation_time_1e18_per_ohm_m_s": {"300 K": [0.0057, 0.057, 0.55, 3.5], "600 K": [0.0032, 0.031, 0.3, 2.2], "900 K": [0.0019, 0.019, 0.19, 1.5]}, "conductivity_over_relaxation_time_by_axis_1e18_per_ohm_m_s": {"best conducting": {"300 K": [0.01, 0.1, 0.99, 6.2], "600 K": [0.0055, 0.055, 0.53, 3.7], "900 K": [0.0032, 0.032, 0.31, 2.4]}, "second": {"300 K": [0.0064, 0.064, 0.61, 4.2], "600 K": [0.0038, 0.038, 0.37, 2.9], "900 K": [0.0025, 0.025, 0.24, 2.0]}, "third": {"300 K": [0.00037, 0.0036, 0.03, null], "600 K": [0.00014, 0.0014, 0.013, 0.083], "900 K": [8.1e-05, 0.0008, 0.0078, 0.06]}}, "fermi_level_above_the_conduction_band_bottom_eV": {"300 K": [-0.14, -0.08, -0.01, 0.08], "600 K": [-0.33, -0.21, -0.09, 0.04], "900 K": [-0.56, -0.38, -0.2, 0.0]}, "conductivity_mass_in_electron_masses": {"300 K": [5.0, 5.0, 5.2, 8.1], "600 K": [8.9, 9.0, 9.3, 13], "900 K": [15, 15, 15, 19]}, "seebeck_mass_in_electron_masses": {"300 K": [2.9, 2.8, 2.8, 2.2], "600 K": [2.5, 2.5, 2.5, 2.1], "900 K": [2.2, 2.2, 2.2, 1.9]}, "highest_power_factor_over_relaxation_time_1e10_W_per_m_K2_s": {"300 K": 3.2, "600 K": 3.9, "900 K": 3.4}, "doping_at_that_power_factor_per_cm3": {"300 K": 2e+20, "600 K": 4e+20, "900 K": 5e+20}, "seebeck_coefficient_at_that_power_factor_microvolt_per_K": {"300 K": -180, "600 K": -193, "900 K": -198}, "gap_of_these_bands_eV": 3.57}, "ground_state": {"method": "r²SCAN+rVV10", "program": "dft", "energy_above_hull_meV_per_atom": 184, "magnetic_order": "none"}, "notes_on_the_results": {"notes": ["The bands are r²SCAN's, corrected by a fit to HSE06's own levels at 36 k-points. Near the edges the fit misses a point that is left out of it by about 2 meV, on average.", "The bands have a gap of 3.57 eV, against a gap of 2.65 eV in r²SCAN with spin–orbit coupling.", "The sums count the calculated bands' states within 1.2 eV of the band edges, with BoltzTraP2's limit on the Fermi function's argument (fd._FD_XMAX) set to 60. For the second set, our script finds the mean squared velocity at each energy in bins of 0.005 meV, on up to eight randomly shifted k-meshes.", "BoltzTraP2 interpolated the bands from 747 k-points that symmetry leaves distinct, and misses further points near the edges by about 1 meV. The crystal's lattice planes lie up to 13.9 Å apart, so each k-point near a band edge was put on a line of 16 across the zone, at right angles to those planes. As a check, the sums were repeated with lines of half as many, and with a Fourier series that is smoother from one line to the next, each time with other random shifts. That changes the given tables of Seebeck coefficients and conductivities by 3% or less, with a coefficient's size taken as at least 86 μV/K and at most 500. The values along an axis are null wherever it conducts under 2% as well as the best, since the fit's errors of a few meV can exceed the bands' own dispersion along it.", "The values without an axis are for grains of all orientations side by side. In so low a symmetry the axes are the conductivity's principal ones, which are found anew at each doping and temperature. It can conduct under 5% as well along the third as it does at best, so the coefficient there is of little use."]}, "run_times": {"this_property": ["r²SCAN single point, 2 runs (37 atoms): 8 s (24 k-points) and 15 s (108 k-points) on 16 vCPUs (AMD EPYC).", "r²SCAN single point with band energies, 3 runs (37 atoms, 24 k-points): from 8 s (bands at 15 k-points) to 13 s (bands at 94 k-points) on 16 vCPUs (AMD EPYC), summing to 30 s.", "r²SCAN+SOC single point with band energies, 5 runs (37 atoms, 24 k-points): from 13 s (bands at 4 k-points) to 48 s (bands at 6 k-points) on 16 vCPUs, summing to 3.2 min.", "Gaussian-process model of a hybrid's correction to the bands, 3 runs: 1 to 3 s each on 4 vCPUs (AMD EPYC), summing to 6 s.", "HSE06+SOC single point with band energies, 2 runs (37 atoms, 10 k-points, light settings): 3.2 min (bands at 12 k-points) and 4.1 min (bands at 18 k-points) on 32 vCPUs (Intel Xeon).", "r²SCAN+SOC single point with band energies, 6 runs (37 atoms, 24 k-points): from 57 s to 2.4 min (both of those: bands at 102 k-points) on 16 vCPUs (Intel Xeon), summing to 8.7 min.", "BoltzTraP2, band interpolation and Boltzmann transport, 3 runs (37 atoms, 12 bands): from 8 s (375 irreducible k-points) to 33 s (747 irreducible k-points) on 4 vCPUs (AMD EPYC), summing to 64 s.", "Together these used 7.4 vCPU-hours."]}}